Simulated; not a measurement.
{"material": "amorphous SiO₂/largely crystalline HfO₂ with an oxide layer of 75% Ga and 25% Y", "family": "dipole layers between amorphous silica and largely crystalline hafnia", "design": {"dopant": "Ga", "codopant": "Y", "share": 25}, "added_cations_1e14_per_cm2": {"Ga": 5.44, "Y": 1.81}, "method": "Learned potentials made this structure. NEP89 quenched the two films, and PET-MAD relaxed them, and then, with every mass set to 25 u, melted the middle of the stack at 5000 K, held it at 3200 K for 4.5 ps, cooled it to 1400 K in 9 ps and then to 100 K, and relaxed it. r²SCAN at 500 eV (PAW, Γ point, dipole correction) then relaxed it for up to 12 steps, towards 0.12 eV/Å. Atoms tagged 0 stayed where the potentials put them, and those tagged 2 moved as one body. The undoped stacks' and crystalline oxides' values were calculated beforehand in the DFT code, with the same PAW files. A threshold shift is the vacuum step of a blank, which is the same stack with a layer of HfO₂, less this stack's.", "check_against_measurements": "This method missed its check: for six elements, differences between mean shifts were 0.32 V off, where 0.25 was allowed and predicting no change gives 0.44. That supports a large change's direction, and not its size. The other quantities are unchecked. No measured shift was compared for Ga. Measured with Y alone, in other stacks: −0.14 V for 0.1 nm of its oxide, and −0.22 V for 0.7 nm (Zheng et al., IEEE Transactions on Electron Devices, 2022).", "limits": "There is no silicon channel, gate metal or fixed charge, and the layer was put at the interface by hand. The potentials have no explicit long-range electrostatics. PET-MAD's energies favour large dipoles more than r²SCAN's do, so it probably exaggerates differences between layers. The slab's free faces can set its gap. The melt's height is fixed by an assumed volume for each oxide, which the added thickness mostly repeats.", "note": "This is one small glass. Its step scatters from glass to glass by 0.6 to 1.2 V, depending on the layer, so only the mean of many is a prediction. A state's shares are as the DFT code divides it among the atoms, and another division would give other shares.", "zero_of_the_shifts": "The blank only adds HfO₂ to HfO₂, which should shift nothing, yet its vacuum step lies 0.26 ± 0.05 V from that of the stack with no layer, for an unknown cause. So the zero of these shifts is unsure by about that much, and those from the blank were mostly more negative than the measured ones. This layer's mean shift is negative from the blank and positive from the stack with no layer, so the calculation doesn't show which way it moves a threshold.", "threshold_shift_of_all_cells_V": {"mean": -0.03, "standard_error": 0.063, "cells": 128, "mean_from_the_stack_with_no_layer": 0.234}, "r2SCAN": {"vacuum_step_hafnia_less_silica_eV": -0.838, "slab_gap_eV": 2.837, "highest_filled_state_shares": {"O": 0.93, "Si": 0.0, "Hf": 0.06, "Y": 0.0, "Ga": 0.02}, "lowest_empty_state_shares": {"O": 0.52, "Si": 0.05, "Hf": 0.04, "Y": 0.02, "Ga": 0.36}, "threshold_shift_V": -0.392, "largest_force_left_eV_per_angstrom": 0.072, "dopants": {"Ga": {"effective_coordination_number": 3.66, "oxygen_bond_angstrom": 1.837, "share_of_its_oxygens_on_Si": 0.33, "share_of_its_oxygens_on_Hf": 0.67}, "Y": {"effective_coordination_number": 4.0, "oxygen_bond_angstrom": 2.209, "share_of_its_oxygens_on_Si": 0.12, "share_of_its_oxygens_on_Hf": 0.75}}, "Si_O_Si_bridges": 44, "oxygens_on_one_Si": 8, "O_O_bonds": 0}, "structure_from_the_learned_potentials": {"cell_angstrom": [10.5, 10.5, 29.0], "elements": "O Si O O Si Si O O O O O Si O Si O Si O O Si O O O O Si Si O Si O Si O Si O O O Si Si O O Si O O O Si O Si O Si Si Si O O O Si Si O O O Si O O O O O O O Si O O O O O O O O O Hf Hf O O O O O O O O Hf O O O O O O O Hf O O O O O O Hf Hf O O O O Hf O Hf Hf O O O Hf Hf O O O O Hf O O O Hf O Hf O O O Hf Hf Hf O Hf O Hf O Hf Hf Hf Hf O O Hf Y O O O O Ga Ga O Ga O Ga Ga O O O Y O O O Ga", "tags": "10000011001001100010110110111100101010111001000100110000111000100000101021221112222212211222121221111221111112211112122111212222222222111122111111111111111111111111", "positions_angstrom": [[8.676, 9.386, 9.933], [5.124, 1.172, 6.513], [5.323, 3.706, 8.851], [8.865, 1.651, 6.216], [7.66, 2.62, 6.735], [10.136, 1.412, 7.186], [7.636, 0.406, 12.355], [3.609, 1.097, 10.43], [8.237, 4.099, 6.483], [4.528, 6.225, 8.857], [10.336, 9.01, 12.107], [8.641, 9.618, 8.343], [7.549, 8.554, 5.492], [2.866, 2.556, 10.775], [3.13, 2.82, 12.372], [0.167, 6.698, 8.877], [8.772, 8.165, 7.641], [3.753, 8.69, 9.318], [3.028, 10.174, 9.715], [9.89, 0.076, 8.065], [9.811, 4.043, 10.712], [5.318, 1.565, 12.982], [0.75, 8.021, 8.081], [9.28, 8.373, 11.054], [1.464, 9.22, 12.169], [2.434, 0.303, 8.377], [6.348, 8.25, 11.529], [7.912, 8.008, 11.864], [4.587, 3.044, 13.15], [3.266, 3.983, 10.092], [5.025, 7.752, 8.902], [9.002, 6.321, 5.673], [6.244, 1.651, 10.518], [10.246, 2.674, 8.215], [8.866, 1.416, 12.211], [6.013, 2.256, 9.048], [9.843, 1.066, 13.502], [3.163, 4.462, 7.454], [10.309, 2.676, 9.917], [4.053, 0.789, 15.675], [5.593, 9.699, 11.692], [3.552, 1.296, 6.133], [1.809, 5.321, 7.152], [1.871, 10.274, 13.34], [9.44, 5.14, 6.701], [1.423, 5.681, 8.705], [2.34, 0.419, 6.767], [9.306, 4.152, 12.301], [8.935, 7.883, 6.033], [7.305, 10.165, 7.619], [1.831, 9.769, 10.698], [8.292, 2.896, 12.511], [4.047, 4.688, 8.846], [1.264, 8.144, 6.532], [5.156, 1.198, 8.151], [0.493, 4.634, 6.431], [6.208, 7.852, 9.973], [6.118, 0.743, 11.855], [9.506, 1.466, 10.713], [9.471, 5.82, 8.179], [0.996, 1.225, 6.362], [10.416, 8.448, 5.628], [8.423, 5.428, 12.764], [2.024, 6.709, 6.285], [6.22, 2.295, 6.023], [6.49, 9.203, 6.57], [7.465, 2.416, 8.339], [5.609, 8.139, 7.426], [10.098, 7.163, 10.318], [2.268, 9.375, 6.245], [1.323, 2.369, 10.39], [5.518, 10.246, 5.836], [4.442, 5.007, 23.458], [2.661, 3.219, 17.422], [6.927, 10.256, 21.691], [8.402, 3.256, 23.078], [5.037, 6.837, 15.807], [5.694, 8.097, 19.667], [2.986, 4.944, 19.456], [1.677, 3.253, 21.692], [4.444, 8.505, 23.455], [6.924, 3.257, 21.695], [9.649, 3.264, 21.49], [4.445, 1.506, 23.455], [5.244, 10.213, 17.986], [5.812, 5.007, 21.985], [4.402, 10.258, 21.498], [5.178, 2.762, 17.627], [1.349, 1.526, 15.502], [1.677, 6.753, 21.694], [2.002, 1.501, 23.505], [9.697, 1.508, 23.444], [4.291, 3.386, 14.682], [0.563, 5.003, 21.977], [8.454, 8.58, 14.599], [7.256, 8.507, 23.506], [2.002, 5.0, 23.507], [0.384, 1.534, 19.77], [2.239, 10.152, 17.557], [2.912, 1.493, 19.302], [1.29, 1.57, 17.906], [0.566, 8.502, 21.975], [4.398, 6.758, 21.5], [5.49, 4.917, 19.682], [4.081, 6.436, 17.452], [0.44, 4.812, 19.833], [6.83, 1.547, 18.273], [0.111, 3.338, 17.737], [6.917, 8.426, 18.085], [0.567, 1.502, 21.974], [7.257, 1.505, 23.505], [6.876, 6.437, 17.395], [3.916, 6.057, 14.423], [9.454, 0.032, 19.487], [4.136, 3.183, 19.348], [2.002, 8.504, 23.506], [2.977, 8.364, 19.403], [6.926, 6.756, 21.696], [1.679, 10.253, 21.689], [1.425, 4.867, 18.164], [6.122, 8.581, 16.218], [0.674, 9.078, 15.696], [9.695, 5.008, 23.451], [9.308, 3.53, 19.404], [9.697, 8.504, 23.446], [8.403, 6.754, 23.079], [4.397, 3.261, 21.5], [9.65, 6.757, 21.49], [7.255, 5.006, 23.508], [3.148, 3.252, 23.084], [8.403, 10.254, 23.076], [5.814, 1.505, 21.984], [9.653, 10.256, 21.49], [3.149, 10.252, 23.081], [0.187, 8.879, 19.63], [2.378, 10.052, 15.266], [8.332, 5.177, 19.679], [4.088, 6.713, 19.414], [3.149, 6.752, 23.084], [5.815, 8.506, 21.983], [3.794, 10.169, 19.328], [7.639, 10.085, 18.844], [8.306, 1.754, 19.677], [0.578, 8.525, 17.698], [8.558, 6.862, 15.574], [5.506, 1.62, 19.873], [3.836, 8.632, 14.915], [7.677, 3.387, 17.901], [5.505, 4.189, 12.478], [3.996, 2.59, 16.223], [3.717, 7.47, 13.358], [0.109, 3.856, 13.309], [6.539, 5.531, 13.091], [7.161, 0.731, 16.311], [5.548, 10.337, 16.103], [6.968, 4.995, 18.537], [8.983, 8.269, 17.341], [6.664, 5.99, 14.85], [5.524, 7.205, 12.498], [9.173, 10.268, 15.456], [10.16, 0.293, 17.566], [2.288, 7.843, 12.386], [0.895, 6.596, 17.382], [0.639, 2.29, 14.03]]}, "structure_after_r2SCAN": {"cell_angstrom": [10.5, 10.5, 29.0], "elements": "O Si O O Si Si O O O O O Si O Si O Si O O Si O O O O Si Si O Si O Si O Si O O O Si Si O O Si O O O Si O Si O Si Si Si O O O Si Si O O O Si O O O O O O O Si O O O O O O O O O Hf Hf O O O O O O O O Hf O O O O O O O Hf O O O O O O Hf Hf O O O O Hf O Hf Hf O O O Hf Hf O O O O Hf O O O Hf O Hf O O O Hf Hf Hf O Hf O Hf O Hf Hf Hf Hf O O Hf Y O O O O Ga Ga O Ga O Ga Ga O O O Y O O O Ga", "tags": "10000011001001100010110110111100101010111001000100110000111000100000101021221112222212211222121221111221111112211112122111212222222222111122111111111111111111111111", "positions_angstrom": [[8.666, 9.38, 9.928], [5.124, 1.172, 6.513], [5.323, 3.706, 8.851], [8.865, 1.651, 6.216], [7.66, 2.62, 6.735], [10.136, 1.412, 7.186], [7.688, 0.373, 12.336], [3.61, 1.057, 10.433], [8.237, 4.099, 6.483], [4.528, 6.225, 8.857], [10.315, 9.007, 12.081], [8.641, 9.618, 8.343], [7.549, 8.554, 5.492], [2.877, 2.526, 10.761], [3.17, 2.789, 12.346], [0.167, 6.698, 8.877], [8.772, 8.165, 7.641], [3.753, 8.69, 9.318], [3.012, 10.158, 9.704], [9.89, 0.076, 8.065], [9.846, 4.023, 10.686], [5.371, 1.533, 12.929], [0.75, 8.021, 8.081], [9.266, 8.353, 11.04], [1.445, 9.16, 12.06], [2.434, 0.303, 8.377], [6.354, 8.204, 11.498], [7.907, 7.944, 11.821], [4.663, 3.022, 13.046], [3.257, 3.962, 10.073], [5.025, 7.752, 8.902], [9.002, 6.321, 5.673], [6.272, 1.598, 10.487], [10.246, 2.674, 8.215], [8.916, 1.387, 12.187], [6.013, 2.256, 9.048], [9.924, 1.026, 13.438], [3.163, 4.462, 7.454], [10.329, 2.654, 9.904], [4.182, 0.692, 15.439], [5.63, 9.659, 11.699], [3.552, 1.296, 6.133], [1.809, 5.321, 7.152], [1.95, 10.208, 13.18], [9.44, 5.14, 6.701], [1.423, 5.681, 8.705], [2.34, 0.419, 6.767], [9.358, 4.121, 12.274], [8.935, 7.883, 6.033], [7.305, 10.165, 7.619], [1.757, 9.736, 10.591], [8.342, 2.865, 12.495], [4.047, 4.688, 8.846], [1.264, 8.144, 6.532], [5.156, 1.198, 8.151], [0.493, 4.634, 6.431], [6.232, 7.865, 9.929], [6.171, 0.696, 11.828], [9.516, 1.447, 10.675], [9.471, 5.82, 8.179], [0.996, 1.225, 6.362], [10.416, 8.448, 5.628], [8.474, 5.398, 12.71], [2.024, 6.709, 6.285], [6.22, 2.295, 6.023], [6.49, 9.203, 6.57], [7.465, 2.416, 8.339], [5.609, 8.139, 7.426], [10.095, 7.15, 10.312], [2.268, 9.375, 6.245], [1.336, 2.333, 10.379], [5.518, 10.246, 5.836], [4.555, 4.876, 23.192], [2.809, 3.105, 17.232], [7.039, 10.124, 21.424], [8.514, 3.125, 22.811], [5.034, 6.73, 15.536], [5.778, 7.998, 19.404], [3.098, 4.825, 19.226], [1.789, 3.122, 21.426], [4.557, 8.374, 23.189], [7.036, 3.126, 21.429], [9.762, 3.133, 21.224], [4.557, 1.375, 23.189], [5.362, 10.096, 17.732], [5.924, 4.876, 21.719], [4.515, 10.127, 21.232], [5.317, 2.626, 17.407], [1.533, 1.471, 15.354], [1.79, 6.622, 21.428], [2.115, 1.37, 23.239], [9.809, 1.377, 23.178], [4.474, 3.396, 14.58], [0.676, 4.872, 21.711], [8.55, 8.311, 14.396], [7.369, 8.376, 23.24], [2.114, 4.869, 23.241], [0.496, 1.41, 19.518], [2.381, 10.03, 17.317], [3.038, 1.35, 19.064], [1.413, 1.445, 17.676], [0.679, 8.371, 21.708], [4.511, 6.627, 21.233], [5.608, 4.786, 19.425], [4.185, 6.264, 17.204], [0.557, 4.672, 19.566], [6.957, 1.415, 18.031], [0.244, 3.209, 17.467], [6.99, 8.332, 17.817], [0.68, 1.371, 21.708], [7.37, 1.374, 23.239], [7.035, 6.349, 17.209], [3.844, 5.93, 14.209], [9.576, -0.101, 19.228], [4.249, 3.056, 19.109], [2.115, 8.373, 23.239], [3.068, 8.216, 19.1], [7.038, 6.624, 21.429], [1.792, 10.122, 21.423], [1.546, 4.738, 17.913], [6.161, 8.449, 15.948], [0.809, 8.95, 15.475], [9.808, 4.877, 23.185], [9.428, 3.399, 19.146], [9.81, 8.373, 23.18], [8.515, 6.623, 22.812], [4.51, 3.13, 21.234], [9.762, 6.626, 21.224], [7.368, 4.874, 23.242], [3.26, 3.121, 22.818], [8.516, 10.123, 22.809], [5.927, 1.374, 21.717], [9.765, 10.125, 21.224], [3.262, 10.121, 22.815], [0.3, 8.74, 19.379], [2.488, 9.964, 15.087], [8.442, 5.022, 19.457], [4.192, 6.579, 19.168], [3.261, 6.621, 22.818], [5.928, 8.375, 21.717], [3.908, 10.026, 19.074], [7.755, 9.944, 18.617], [8.431, 1.622, 19.412], [0.696, 8.371, 17.462], [8.616, 6.624, 15.419], [5.634, 1.488, 19.619], [3.866, 8.504, 14.676], [7.811, 3.264, 17.63], [5.553, 4.126, 12.273], [4.118, 2.47, 16.03], [3.643, 7.336, 13.152], [0.149, 3.826, 13.285], [6.577, 5.452, 12.933], [7.296, 0.554, 16.077], [5.665, 10.227, 15.851], [7.091, 4.862, 18.295], [9.094, 8.181, 17.065], [6.659, 5.823, 14.701], [5.516, 7.113, 12.386], [9.25, 9.999, 15.264], [10.3, 0.151, 17.32], [2.218, 7.743, 12.191], [0.958, 6.438, 17.11], [0.693, 2.254, 13.982]]}, "run_times": ["melt and quench of 2 cells with the learned potential PET-MAD, 64 runs (164 atoms): 2,656 to 9,174 s each on 4 vCPUs (AMD EPYC, Intel Xeon).", "r²SCAN relaxation, 128 runs (164 atoms): 116 to 869 s each on 16 vCPUs (AMD EPYC, Intel Xeon).", "HSE06 single point, 4 runs (164 atoms): 796 to 1,583 s each on 16 vCPUs (Intel Xeon)."]}